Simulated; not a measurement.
{"series": "Loss of AsH3 from Zr(AsH3)Z4 as a neutral molecule, in the gas", "what_changes": "the ligand Z, which stays", "about": "These values are gathered from the members' own records, and the series may have further members that aren't given here. A pair of members is compared in the methods that have both. The methods disagree on it if two put it in opposite orders, each by more than any stated margin, and it's otherwise too close to tell if one is within that margin. Signs are counted likewise. A percentage is null where the mean size is within the margin. Agreement between methods doesn't show that they're right.", "quantities": [{"quantity": "the reaction's enthalpy at 298 K, in kJ/mol", "methods_and_checks": ["Single points, in Gaussian bases, on PBE0-D3(BJ) structures, with shared vibrational and spin–orbit terms. CCSD(T) is in a triple-zeta basis, with MP2's correction to quadruple zeta. A member may never have been made. The check that follows covers only the members that are marked as within it. On 25 measured binding enthalpies of neutral ligands (mostly CO on transition metals, and amines and ethers on group 13), ωB97M-V is off by a mean of 13 kJ/mol (12%), and misses the marks that were set beforehand."], "members": [{"member": "ZrF4(AsH3) (Z = F)", "ωB97M-V": 27.5, "PBE0-D3(BJ)": 27.4, "r²SCAN-D4": 26.5, "ωB97M(2)": 29.9, "CCSD(T)": 29.0}, {"member": "ZrCl4(AsH3) (Z = Cl)", "ωB97M-V": 28.5, "PBE0-D3(BJ)": 32.5, "r²SCAN-D4": 25.5, "ωB97M(2)": 31.3, "CCSD(T)": 28.8}, {"member": "Zr(NMe2)4(AsH3) (Z = NMe2, dimethylamido)", "note": "In the lowest form found, AsH3 is only loosely held, over 1.3 times the sum of the covalent radii from the centre.", "ωB97M-V": 14.7, "PBE0-D3(BJ)": 16.0, "r²SCAN-D4": 11.3, "ωB97M(2)": 13.0, "CCSD(T)": 15.4}], "agreement": {"margin": 4.0, "all methods": {"on_each_member's_sign": {"agree": 3, "disagree": 0}, "on_each_pair's_order": {"agree": 2, "disagree": 0, "too_close_to_tell": 1}}, "PBE0-D3(BJ) against ωB97M-V": {"on_each_member's_sign": {"agree": 3, "disagree": 0}, "on_each_pair's_order": {"agree": 2, "disagree": 0, "too_close_to_tell": 1}, "mean_difference": 1.73, "mean_absolute_difference_as_percent_of_the_mean_size": 7.6, "mean_absolute_difference_in_changes_between_members_as_percent_of_their_mean_size": 29.7}, "r²SCAN-D4 against ωB97M-V": {"on_each_member's_sign": {"agree": 3, "disagree": 0}, "on_each_pair's_order": {"agree": 2, "disagree": 0, "too_close_to_tell": 1}, "mean_difference": -2.47, "mean_absolute_difference_as_percent_of_the_mean_size": 10.5, "mean_absolute_difference_in_changes_between_members_as_percent_of_their_mean_size": 17.4}, "ωB97M(2) against ωB97M-V": {"on_each_member's_sign": {"agree": 3, "disagree": 0}, "on_each_pair's_order": {"agree": 2, "disagree": 0, "too_close_to_tell": 1}, "mean_difference": 1.17, "mean_absolute_difference_as_percent_of_the_mean_size": 9.8, "mean_absolute_difference_in_changes_between_members_as_percent_of_their_mean_size": 32.6}, "CCSD(T) against ωB97M-V": {"on_each_member's_sign": {"agree": 3, "disagree": 0}, "on_each_pair's_order": {"agree": 2, "disagree": 0, "too_close_to_tell": 1}, "mean_difference": 0.833, "mean_absolute_difference_as_percent_of_the_mean_size": 3.5, "mean_absolute_difference_in_changes_between_members_as_percent_of_their_mean_size": 8.7}}}, {"quantity": "the length of the bond that breaks, in Å", "methods_and_checks": ["Relaxed in PBE0-D3(BJ), in the DFT code. On 33 measured gas-phase bond lengths, PBE0-D3(BJ) is off by a mean of 0.009 Å (0.5%), and passes the marks that were set beforehand."], "members": [{"member": "ZrF4(AsH3) (Z = F)", "PBE0-D3(BJ)": 3.117}, {"member": "ZrCl4(AsH3) (Z = Cl)", "PBE0-D3(BJ)": 2.996}]}]}